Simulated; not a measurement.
{"formula": "Y8Ga3Te4Se", "space_group": "R-3m", "property": "Bader charges", "method": {"name": "r²SCAN+rVV10, with Bader's analysis of the density", "program": "our DFT code", "known_error": "In our tests on over 100 crystals, our DFT code's and VASP's mean charges of an element differed by 0.01 e in the median, and by about 0.3 e at most, in perchlorates, where our DFT code's match a calculation with all the electrons."}, "notes": ["A Bader charge is not an oxidation state: in a salt it's usually smaller, and in an alloy it also counts how the atoms share the space.", "Our own script averages the atoms' charges, and gives any maximum of the density on a bond between two like atoms of a non-metal or metalloid to those atoms.", "Electrons between the atoms, as in an electride, count as an atom's unless the density has a maximum there.", "The values leave out spin–orbit coupling."], "values": {"mean_charges_e": {"Y": 1.66, "Ga": -2.01, "Te": -1.43, "Se": -1.55}, "mean_basin_volumes_Å3": {"Y": 17.1, "Ga": 35.4, "Te": 39.9, "Se": 33.0}}, "structure": {"cell": {"a": 8.365, "c": 21.557}, "sites": [["Y", "6c", 0, 0, 0.2436], ["Y", "18h", 0.1639, 0.8361, 0.0917], ["Ga", "9d", 0.5, 0, 0.5], ["Te", "3a", 0, 0, 0], ["Te", "9e", 0.5, 0, 0], ["Se", "3b", 0, 0, 0.5]], "relaxed_in": "r²SCAN+rVV10", "starting_structure": "a calculated one from the Alexandria database"}, "ground_state": {"method": "r²SCAN+rVV10", "program": "our DFT code", "energy_above_hull_meV_per_atom": 37, "magnetic_order": "none"}, "run_times": {"this_property": ["Our DFT code, r²SCAN+rVV10 single point with Bader charges (16 atoms, 8×8×8 k-mesh): 27 s on 16 vCPUs (AMD EPYC)."]}}